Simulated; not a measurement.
{"formula": "Pd6AgAl", "space_group": "P4/mmm", "property": "electric field gradients and quadrupole couplings", "method": {"name": "r²SCAN", "program": "our DFT code", "known_error": "In our tests on 74 crystals, 83 quadrupole couplings of various elements lay typically 10% from the measured ones, and within 25% four times in five, though small ones can be far off."}, "notes": ["The gradients are for atoms at rest. Vzz is the tensor's principal value of largest size. A coupling is the size of eQVzz/h, for the isotope's tabulated quadrupole moment Q (Stone, IAEA, INDC(NDS)-0833, 2021). A site's number counts its element's sites in the structure's order."], "caution": "Some of these results are doubtful; see the notes after them.", "values": {"sites": {"Pd1": {"Vzz_1e21_V_per_m2": 1.69, "asymmetry": 0.0, "isotope": "105Pd", "quadrupole_coupling_size_MHz": 27.0, "highest_NQR_line_MHz": 8.11}, "Pd2": {"Vzz_1e21_V_per_m2": -1.62, "asymmetry": 0.0, "isotope": "105Pd", "quadrupole_coupling_size_MHz": 25.9, "highest_NQR_line_MHz": 7.76}, "Pd3": {"Vzz_1e21_V_per_m2": 2.4, "asymmetry": 0.97, "isotope": "105Pd", "quadrupole_coupling_size_MHz": 38.2, "highest_NQR_line_MHz": 10.2}, "Ag": {"Vzz_1e21_V_per_m2": 0.76, "asymmetry": 0.0}, "Al": {"Vzz_1e21_V_per_m2": -0.47, "asymmetry": 0.0, "Vzz_axis": "along c", "isotope": "27Al", "quadrupole_coupling_size_MHz": 1.66, "highest_NQR_line_MHz": 0.497}}}, "structure": {"cell": {"a": 3.964, "c": 7.626}, "sites": [["Pd", "1a", 0, 0, 0], ["Pd", "1b", 0, 0, 0.5], ["Pd", "4i", 0, 0.5, 0.2614], ["Ag", "1c", 0.5, 0.5, 0], ["Al", "1d", 0.5, 0.5, 0.5]], "relaxed_in": "r²SCAN", "starting_structure": "a calculated one from the Alexandria database"}, "ground_state": {"method": "r²SCAN", "program": "our DFT code", "energy_above_hull_meV_per_atom": 43, "magnetic_order": "none"}, "notes_on_the_results": {"notes": ["By Löwdin's projections, Al's p orbital along the axis of Vzz holds 0.73 electrons, and the two across it 0.68 each on average. These counts move charge from anions to cations, so they compare only between sites with like neighbours, and to about 0.03 electron. In our tests an imbalance of under 0.2 electron followed the gradient poorly.", "The gradient at Pd1, Pd2 and Pd3 is what is left of large parts that cancel. In our repeats of gradients over 0.3 × 10²¹ V/m² that passed our other checks, our DFT code's and VASP's sizes differed by over a quarter at 3 of 36 sites of Pd and 12 of 55 of Pt.", "At Pd1, Pd2, Pd3 and Ag, a coarser mesh of k-points may change the gradient by up to a quarter, or by 0.04 × 10²¹ V/m² where it is small.", "Where the asymmetry is near 1, Vzz's sign and axis say little."]}, "run_times": {"this_property": ["Our DFT code, r²SCAN single point with electric field gradients (8 atoms, 3,388 k-points): 19 s on 16 vCPUs (AMD EPYC).", "Our DFT code, r²SCAN single point with electric field gradients (8 atoms, 1,536 k-points): 26 s on 4 vCPUs (AMD EPYC).", "Our DFT code, r²SCAN single point (8 atoms, 810 k-points): 27 s on 4 vCPUs (Intel Xeon).", "Together these used 8.6 vCPU-minutes."]}}